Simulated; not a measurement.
{"formula": "C17H15BrO3", "space_group": "P-1", "property": "electric field gradients and quadrupole couplings", "method": {"name": "r²SCAN+rVV10", "program": "dft", "known_error": "In our tests on 74 crystals, 83 quadrupole couplings of various elements lay typically 10% from the measured ones, and within 25% four times in five, though small ones can be far off."}, "notes": ["The gradients are for atoms at rest. Vzz is the tensor's principal value of largest size. A coupling is the size of eQVzz/h, for the isotope's tabulated quadrupole moment Q (Stone, IAEA, INDC(NDS)-0833, 2021). A site's number counts its element's sites in the structure's order.", "Our tests had no ²H. Where water or a CH₃, NH₃ or NH₄ group turns, a measured coupling is an average, and can be far smaller."], "caution": "The crystal's structure or ground state is in some doubt; see the notes after the results.", "values": {"sites": {"C1": {"Vzz_1e21_V_per_m2": 4.61, "asymmetry": 0.01}, "C2": {"Vzz_1e21_V_per_m2": -3.31, "asymmetry": 0.6}, "C3": {"Vzz_1e21_V_per_m2": 2.05, "asymmetry": 0.28}, "C4": {"Vzz_1e21_V_per_m2": 2.79, "asymmetry": 0.26}, "C5": {"Vzz_1e21_V_per_m2": 2.77, "asymmetry": 0.28}, "C6": {"Vzz_1e21_V_per_m2": -3.34, "asymmetry": 0.19}, "C7": {"Vzz_1e21_V_per_m2": 4.31, "asymmetry": 0.21}, "C8": {"Vzz_1e21_V_per_m2": 2.0, "asymmetry": 0.22}, "C9": {"Vzz_1e21_V_per_m2": 1.65, "asymmetry": 0.32}, "C10": {"Vzz_1e21_V_per_m2": 4.28, "asymmetry": 0.25}, "C11": {"Vzz_1e21_V_per_m2": 3.02, "asymmetry": 0.07}, "C12": {"Vzz_1e21_V_per_m2": 3.31, "asymmetry": 0.08}, "C13": {"Vzz_1e21_V_per_m2": 2.17, "asymmetry": 0.51}, "C14": {"Vzz_1e21_V_per_m2": 2.67, "asymmetry": 0.15}, "C15": {"Vzz_1e21_V_per_m2": 2.02, "asymmetry": 0.14}, "C16": {"Vzz_1e21_V_per_m2": -3.25, "asymmetry": 0.36}, "C17": {"Vzz_1e21_V_per_m2": 4.38, "asymmetry": 0.11}, "H1": {"Vzz_1e21_V_per_m2": 2.69, "asymmetry": 0.09, "isotope": "2H", "quadrupole_coupling_size_MHz": 0.186, "highest_NQR_line_MHz": 0.144}, "H2": {"Vzz_1e21_V_per_m2": 2.88, "asymmetry": 0.06, "isotope": "2H", "quadrupole_coupling_size_MHz": 0.199, "highest_NQR_line_MHz": 0.153}, "H3": {"Vzz_1e21_V_per_m2": 2.74, "asymmetry": 0.03, "isotope": "2H", "quadrupole_coupling_size_MHz": 0.189, "highest_NQR_line_MHz": 0.144}, "H4": {"Vzz_1e21_V_per_m2": 2.69, "asymmetry": 0.08, "isotope": "2H", "quadrupole_coupling_size_MHz": 0.186, "highest_NQR_line_MHz": 0.143}, "H5": {"Vzz_1e21_V_per_m2": 2.8, "asymmetry": 0.09, "isotope": "2H", "quadrupole_coupling_size_MHz": 0.193, "highest_NQR_line_MHz": 0.149}, "H6": {"Vzz_1e21_V_per_m2": 2.94, "asymmetry": 0.1, "isotope": "2H", "quadrupole_coupling_size_MHz": 0.203, "highest_NQR_line_MHz": 0.157}, "H7": {"Vzz_1e21_V_per_m2": 2.82, "asymmetry": 0.06, "isotope": "2H", "quadrupole_coupling_size_MHz": 0.195, "highest_NQR_line_MHz": 0.149}, "H8": {"Vzz_1e21_V_per_m2": 2.88, "asymmetry": 0.07, "isotope": "2H", "quadrupole_coupling_size_MHz": 0.199, "highest_NQR_line_MHz": 0.153}, "H9": {"Vzz_1e21_V_per_m2": 2.82, "asymmetry": 0.08, "isotope": "2H", "quadrupole_coupling_size_MHz": 0.195, "highest_NQR_line_MHz": 0.15}, "H10": {"Vzz_1e21_V_per_m2": 2.81, "asymmetry": 0.06, "isotope": "2H", "quadrupole_coupling_size_MHz": 0.194, "highest_NQR_line_MHz": 0.148}, "H11": {"Vzz_1e21_V_per_m2": 2.67, "asymmetry": 0.07, "isotope": "2H", "quadrupole_coupling_size_MHz": 0.185, "highest_NQR_line_MHz": 0.142}, "H12": {"Vzz_1e21_V_per_m2": 2.72, "asymmetry": 0.07, "isotope": "2H", "quadrupole_coupling_size_MHz": 0.188, "highest_NQR_line_MHz": 0.144}, "H13": {"Vzz_1e21_V_per_m2": 2.87, "asymmetry": 0.04, "isotope": "2H", "quadrupole_coupling_size_MHz": 0.199, "highest_NQR_line_MHz": 0.151}, "H14": {"Vzz_1e21_V_per_m2": 2.85, "asymmetry": 0.1, "isotope": "2H", "quadrupole_coupling_size_MHz": 0.197, "highest_NQR_line_MHz": 0.153}, "H15": {"Vzz_1e21_V_per_m2": 2.7, "asymmetry": 0.07, "isotope": "2H", "quadrupole_coupling_size_MHz": 0.186, "highest_NQR_line_MHz": 0.143}, "O1": {"Vzz_1e21_V_per_m2": 17.4, "asymmetry": 0.63, "isotope": "17O", "quadrupole_coupling_size_MHz": 10.8, "highest_NQR_line_MHz": 3.04}, "O2": {"Vzz_1e21_V_per_m2": -17.3, "asymmetry": 0.15, "isotope": "17O", "quadrupole_coupling_size_MHz": 10.7, "highest_NQR_line_MHz": 3.21}, "O3": {"Vzz_1e21_V_per_m2": 17.2, "asymmetry": 0.8, "isotope": "17O", "quadrupole_coupling_size_MHz": 10.7, "highest_NQR_line_MHz": 2.91}, "Br": {"Vzz_1e21_V_per_m2": 75.7, "asymmetry": 0.14, "Vzz_axis": "towards a neighbouring C", "isotope": "79Br", "quadrupole_coupling_size_MHz": 565, "highest_NQR_line_MHz": 283}}}, "structure": {"cell": {"a": 7.678, "b": 9.597, "c": 9.907, "alpha": 73.7, "beta": 80.09, "gamma": 87.11}, "sites": [["C", "2i", 0.0232, 0.4324, 0.2157], ["C", "2i", 0.0229, 0.8538, 0.9107], ["C", "2i", 0.0511, 0.9351, 0.7679], ["C", "2i", 0.0971, 0.028, 0.2999], ["C", "2i", 0.145, 0.1902, 0.0164], ["C", "2i", 0.1597, 0.4951, 0.596], ["C", "2i", 0.1919, 0.2328, 0.6202], ["C", "2i", 0.1978, 0.6389, 0.5186], ["C", "2i", 0.2376, 0.3807, 0.5427], ["C", "2i", 0.2325, 0.9666, 0.6802], ["C", "2i", 0.2656, 0.0747, 0.2299], ["C", "2i", 0.289, 0.1555, 0.0878], ["C", "2i", 0.2826, 0.1135, 0.5997], ["C", "2i", 0.312, 0.6693, 0.3898], ["C", "2i", 0.3558, 0.4142, 0.4128], ["C", "2i", 0.3919, 0.5571, 0.3365], ["C", "2i", 0.4181, 0.5174, 0.8438], ["H", "2i", 0.079, 0.6333, 0.8006], ["H", "2i", 0.0777, 0.9639, 0.4105], ["H", "2i", 0.075, 0.2182, 0.702], ["H", "2i", 0.1103, 0.3628, 0.2827], ["H", "2i", 0.1, 0.4887, 0.1135], ["H", "2i", 0.1407, 0.727, 0.5597], ["H", "2i", 0.163, 0.2527, 0.9055], ["H", "2i", 0.342, 0.7805, 0.3285], ["H", "2i", 0.3274, 0.467, 0.9406], ["H", "2i", 0.3781, 0.0493, 0.2856], ["H", "2i", 0.3467, 0.5911, 0.7666], ["H", "2i", 0.4057, 0.1222, 0.5247], ["H", "2i", 0.4195, 0.1914, 0.0309], ["H", "2i", 0.4154, 0.3259, 0.373], ["H", "2i", 0.4825, 0.4198, 0.1315], ["O", "2i", 0.0531, 0.4559, 0.724], ["O", "2i", 0.3334, 0.8634, 0.6741], ["O", "2i", 0.5023, 0.5982, 0.2089], ["Br", "2i", 0.2144, 0.7988, 0.0139]], "relaxed_in": "r²SCAN+rVV10", "starting_structure": "a measured one from the Crystallography Open Database"}, "ground_state": {"method": "r²SCAN+rVV10", "program": "dft", "energy_above_hull_meV_per_atom": 243, "magnetic_order": "none"}, "notes_on_the_results": {"notes": ["By Löwdin's projections, Br's p orbital along the axis of Vzz holds 1.19 electrons, and the two across it 1.94 each on average. These counts move charge from anions to cations, so they compare only between sites with like neighbours, and to about 0.03 electron. In our tests such counts followed large changes of a gradient, but not always those of about 10%.", "The remaining notes are on the crystal's structure and ground state.", "In our tests on crystals of molecules, so narrow a gap in r²SCAN+rVV10 was typically 25 to 40% narrower than HSE06's, which may itself be too narrow."]}, "run_times": {"this_property": ["r²SCAN+rVV10 single point with electric field gradients (72 atoms, 60 k-points): 19 s on 16 vCPUs (AMD EPYC).", "r²SCAN+rVV10 single point (72 atoms, 60 k-points): 74 s on 16 vCPUs (Intel Xeon).", "Together these used 25 vCPU-minutes."]}}